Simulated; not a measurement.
{"formula": "Sr4RhTaO8", "space_group": "Cmmm", "property": "point defect", "of": {"defect": "W on Ta's site"}, "method": {"name": "r²SCAN supercell at one k-point, searched from several starting structures in PBEsol, relaxed in VASP, given its energies by single points in our DFT code, corrected for its size, and set against HSE06's band edges", "program": "VASP 6.6.1 for the supercells' structures, with our DFT code for their energies, our DFT code for the band edges and the permittivity, and pydefect 0.10.1 for the correction", "known_error": "Twenty donors' levels were 0.15 eV from measured ones on average, but the seven deeper than 0.1 eV were 0.4 off and the worst 1.4; formation energies were 0.5 eV off for Schottky and Frenkel pairs, nearly all in halides, and a like calculation of neutral oxygen vacancies was 0.8 eV off. All those tests but the oxygen vacancies' had VASP's energies for the supercells, and not our DFT code's. The cells weren't relaxed again in our DFT code, which would usually change the energies only slightly. A capture's relaxation and emission peak are more sensitive to that."}, "notes": ["Charges from +1 to −3 were calculated, in a supercell of 84 atoms whose images lie 11.1 Å apart. There, at one mean-value k-point, away from Γ, VASP relaxed 21 defect structures with PBEsol, and then, with r²SCAN, the best at each charge that the defect held. A relaxation stops, often at its first step in the second functional, once it is predicted to gain under 4 meV more in the first or 8 meV in the second, and that gain is counted. One that runs out of steps may have up to 50 meV left. The size correction (after Kumagai and Oba) uses a static permittivity of 13 to 21 by axis.", "Where W has a partly filled d or f shell, its levels are less sure, since r²SCAN misplaces such a shell.", "Spin–orbit coupling is left out, though it is strong in the 5d shell of W, so any level or spin that involves that shell is less sure.", "The remaining notes are on the crystal's structure and ground state.", "In our tests on compounds of Rh, Ir, Pd, Pt or Au with oxygen or a halogen, the gap in r²SCAN was typically 30 to 50% narrower than HSE06's, which may itself be too wide."], "caution": "Some of these results are doubtful; see the notes after them.", "structure": {"cell": {"a": 5.574, "b": 12.697, "c": 5.568}, "sites": [["Sr", "4i", 0, 0.3524, 0], ["Sr", "4j", 0, 0.1453, 0.5], ["Rh", "2a", 0, 0, 0], ["Ta", "2c", 0.5, 0, 0.5], ["O", "4i", 0, 0.1642, 0], ["O", "4j", 0, 0.34, 0.5], ["O", "8o", 0.2529, 0, 0.2539]], "relaxed_in": "r²SCAN", "starting_structure": "a guess, made by putting other elements into another crystal's structure, and relaxing or resizing it with learned potentials"}, "values": {"host_band_gap_eV": 3.5, "stable_charges": [1, 0, -1], "transition_levels": [{"charges": "+1/0", "above_valence_band_eV": 2.58, "below_conduction_band_eV": 0.92}, {"charges": "0/-1", "above_valence_band_eV": 3.03, "below_conduction_band_eV": 0.47}], "formation_energy_with_fermi_level_at_valence_band_top_eV": {"+1": -0.94, "0": 1.64, "-1": 4.66, "-3": 11.93}, "formation_energy_with_fermi_level_in_mid_gap_eV": 0.8, "growth_for_these_energies": {"favours_the_defect": "most", "chemical_potentials_from_elements_at_0_K_eV": {"W": -6.62, "Ta": -8.71}, "in_equilibrium_with": ["elemental Rh", "solid Sr₄RhO₆ from the Materials Project", "solid Sr₆Rh₅O₁₅ from the Materials Project", "solid Sr₃WO₆ from the Materials Project"]}, "unpaired_electrons": {"+1": 0, "0": 1, "-1": 2}, "capture_of_a_carrier": {"charge_before": 0, "captures": "hole", "zero_phonon_line_eV": 2.58, "relaxation_energy_eV": 0.73, "mean_phonon_energy_meV": 63, "huang_rhys_factor": 11.6, "classical_barrier_to_nonradiative_capture_eV": 1.18, "emission_peak_if_radiative_eV": 1.85, "emission_width_at_300_K_eV": 0.55}}, "ground_state": {"method": "r²SCAN", "program": "our DFT code", "energy_above_hull_meV_per_atom": 0, "magnetic_order": "none"}, "notes_on_the_results": {"notes": ["Aligned by the mean electrostatic potential, HSE06's valence-band top lies 0.96 eV below r²SCAN's, and its conduction-band bottom 0.68 eV above r²SCAN's, whose gap is 1.86 eV with the supercell's settings. These values leave out spin–orbit coupling, which hardly changes the ground state's gap. Unless it is said below, a deep level stays put while those edges move, so its depth changes by that edge's shift.", "The formation energies and levels are from single points in our DFT code with r²SCAN, at the same k-point, on the structures that VASP relaxed: the perfect cell's and the defect's at charges of +1, 0, −1, −2 and −3. The elements' energies are our DFT code's too, as the chemical potentials are. The structures, the spins, the orbitals that decide which states count and the relaxation that follows a capture are VASP's. So are r²SCAN's own gap and band edges above, and the energy by which the perfect crystal traps a carrier, which therefore compares only roughly with the energies here.", "At a charge of +1, it has 6 O at 1.90 to 1.98 Å, where Ta had 6 O at 1.94 to 2.03 Å. At a charge of 0, with one unpaired electron and 69% of the atoms' spin on one W, it has 6 O at 1.90 to 2.03 Å, where Ta had 6 O at 1.94 to 2.03 Å. At a charge of −1, with two unpaired electrons and 57% of the atoms' spin on one W, it has 6 O at 1.93 to 2.07 Å, where Ta had 6 O at 1.94 to 2.03 Å.", "At a charge of 0 the defect can capture a hole from the valence-band top, which frees 2.58 eV. The atoms then move, by 2.6 amu^½ Å in mass-weighted distance, and give 0.73 eV to phonons, so the emission peaks at 1.85 eV. Of that relaxation, 0.26 eV is the correction for the cell's size, mostly for the ions' polarisation beyond it. The motion and its forces are only those within the cell. By the forces that set off that motion, the phonons' mean energy is 63 meV, and so the Huang–Rhys factor is 12. That makes the band 0.50 eV wide at half its height in the cold, and 0.55 eV at 300 K. The two states' parabolas cross 1.2 eV up, which is the classical barrier to capture without light. Any error in HSE06's gap passes into these energies. Stiff modes rule the phonons' mean energy, so the Huang–Rhys factor is a lower bound. This isn't the light of a transition within W's own d or f shells, which wasn't calculated. The hole is taken from its band's edge, though by this method it first traps itself in this crystal, by 0.44 eV, which would lower the zero-phonon line by as much. In our tests in GaN, this method's emission peaks were 0.15 to 0.9 eV too low.", "These numbers aren't settled, and are only for information. With the Fermi level at the valence-band top, the formation energy came out at 8.73 eV at a charge of −2.", "O₂ is taken as no richer than at 1000 K and 1 bar, and all else is at 0 K. With the Fermi level less than 0.94 eV above the valence-band top its energy is below zero, so it would form until it had pushed the Fermi level back.", "At a charge of −3, where it isn't stable, the last carriers may be the band's own, which only so small a cell holds near the defect. The level (0/−1) lies inside r²SCAN's own conduction band, and would leave the gap if it moved with that edge to HSE06's. Each charge's spin was chosen at a k-point that splits degenerate levels, and in PBEsol unless another came close there, so a higher one may be the true one. Only the nearest neighbours are listed, so longer bonds may be left out. In such a compound of Rh and Ta, HSE06's gap may be too wide as well as too narrow, and the levels' depths err with it. The edges' error also passes into the formation energies of charged states, and of those with a shallow or localised carrier."]}, "run_times": {"this_property": ["Our DFT code, r²SCAN single point (14 atoms, 48 k-points): 13 s on 4 vCPUs (Intel Xeon).", "Our DFT code, HSE06 single point with band energies (14 atoms, 48 k-points, bands at 3 k-points): 2.2 min on 16 vCPUs (Intel Xeon).", "Our DFT code, r²SCAN single point with band energies (14 atoms, 162 k-points, bands at 4 k-points): 22 s on 4 vCPUs (Intel Xeon).", "Our DFT code, r²SCAN DFPT Γ-point phonons, permittivity and Born charges with their ground state (14 atoms, 96 k-points, further k-points of its own for the field's response): 52 s on 16 vCPUs (AMD EPYC).", "pydefect, finite-size charge corrections, 24 runs: 2 to 4 s each on 4 vCPUs (Intel Xeon), summing to 61 s.", "Our DFT code, r²SCAN single point, 6 runs (84 atoms, 1 k-point): from 34 s (charged cell) to 65 s (spin-polarised) on 4 vCPUs (Intel Xeon), summing to 4.9 min.", "Its runs, timed or not, include those on the perfect crystal, and any on an element, but not those behind its hull of competing phases."]}}